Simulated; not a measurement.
{"formula": "BaFe2As2", "space_group": "I4/mmm", "property": "phonon spectrum", "method": {"name": "harmonic phonons by finite displacements in r²SCAN", "program": "The DFT code for the forces and phonopy 4.13 for the interpolation, with our own scripts for the force constants and sums", "known_error": "In our tests on crystals that r²SCAN makes magnetic metals, the highest optical frequency at Γ, without any longitudinal shift, was typically 4% from the measured one and at worst 19% (12 crystals), but it gave a stable ferromagnet (hcp Co) a large imaginary mode in two programs."}, "notes": ["The force constants are from frozen waves at 8 distinct wavevectors, on a superlattice that is at least 11 Å across.", "Its magnetic state has less symmetry than its space group, as has any distortion that comes with it, which can split modes, and where it makes two kinds of one named point, the softer is listed.", "The electrons are smeared by 0.15 eV, which weakens any anomaly that comes from the Fermi surface.", "The sums over the modes are given whether or not the crystal survives to each temperature, and leave out anharmonicity, thermal expansion, the electrons' part and the spins' part.", "The k-points can move a metal's low modes far: in our tests a denser mesh raised one by half in one metal, and made a large imaginary one real in another.", "An instability that the Fermi surface causes between the calculated wavevectors could be missed, as could a weak one to a uniform strain.", "The Debye temperature is that of a Debye spectrum with the same mean frequency, and can lie far from the usual one, which rests on the sound waves.", "The dispersion's lines are in the reciprocal axes of the conventional cell, and run from Γ up to the wave that doubles the primitive cell. A point with * is interpolated, which is least sure for the lowest branches, and can make a real mode imaginary. The moments make some equivalent directions unlike. Each line is only one of those, and its indices don't say which.", "Wavevectors q are in the reciprocal axes of the conventional cell.", "The remaining notes are on the crystal's structure and ground state.", "In square sheets of Fe in tetrahedra, r²SCAN gives moments that are too large, and often a gap. Real crystals with such sheets are mostly metals, with smaller moments or, as in FeSe and LiFeAs, no magnetic order.", "r²SCAN can give a metal moments that are too large, or that the real one lacks, and can choose the wrong order."], "caution": "Some of these results are doubtful; see the notes after them.", "structure": {"cell": {"a": 4.039, "c": 13.194}, "sites": [["Ba", "2a", 0, 0, 0], ["Fe", "4d", 0, 0.5, 0.25], ["As", "4e", 0, 0, 0.3546]], "relaxed_in": "r²SCAN", "starting_structure": "a measured one from the Crystallography Open Database"}, "values": {"has_imaginary_modes": false, "highest_frequency_cm-1": 266, "optical_frequencies_at_gamma_cm-1": [78, 81, 87, 94, 128, 186, 200, 221, 238, 243, 250, 262], "frequencies_at_zone_boundary_cm-1": {"q = (0, 0, 1)": [48, 53, 55, 63, 81, 87, 87, 131, 175, 197, 220, 235, 244, 256, 262], "q = (1/2, 0, 1/2)": [59, 65, 81, 90, 90, 94, 115, 155, 157, 216, 216, 236, 238, 247, 248], "q = (1/2, 1/2, 0)": [63, 91, 94, 95, 111, 114, 116, 156, 180, 188, 200, 224, 240, 251, 257]}, "dispersion_cm-1": {"(ζ, 0, 0)": {"ζ = 0": [0, 0, 0, 78, 81, 87, 94, 128, 186, 200, 221, 238, 243, 250, 262], "ζ = 1/4*": [45, 45, 80, 83, 85, 92, 94, 134, 177, 195, 229, 236, 244, 246, 256], "ζ = 1/2*": [59, 65, 81, 88, 91, 93, 116, 153, 158, 215, 217, 236, 238, 247, 249], "ζ = 3/4*": [57, 62, 65, 68, 93, 100, 104, 137, 168, 192, 227, 236, 244, 247, 259], "ζ = 1": [48, 53, 55, 63, 81, 87, 87, 131, 175, 197, 220, 235, 244, 256, 262]}, "(ζ, ζ, 0)": {"ζ = 0": [0, 0, 0, 78, 81, 87, 94, 128, 186, 200, 221, 238, 243, 250, 262], "ζ = 1/8*": [26, 37, 56, 79, 84, 92, 92, 132, 182, 194, 223, 240, 247, 248, 255], "ζ = 1/4*": [50, 66, 78, 82, 93, 102, 110, 145, 177, 182, 229, 237, 237, 246, 255], "ζ = 3/8*": [64, 84, 85, 89, 98, 113, 129, 164, 166, 182, 215, 229, 237, 243, 261], "ζ = 1/2": [67, 90, 92, 93, 100, 121, 130, 156, 179, 187, 200, 226, 239, 240, 263]}, "(0, 0, ζ)": {"ζ = 0": [0, 0, 0, 78, 81, 87, 94, 128, 186, 200, 221, 238, 243, 250, 262], "ζ = 1/4*": [14, 16, 26, 74, 82, 85, 95, 128, 184, 199, 221, 237, 244, 251, 262], "ζ = 1/2*": [28, 31, 50, 68, 79, 82, 97, 130, 180, 199, 221, 236, 244, 253, 262], "ζ = 3/4*": [40, 45, 60, 71, 71, 81, 96, 131, 176, 198, 220, 236, 244, 256, 262], "ζ = 1": [48, 53, 55, 63, 81, 87, 87, 131, 175, 197, 220, 235, 244, 256, 262]}}, "density_of_states": {"bin_width_cm-1": 20, "percent_of_modes": [0, 1, 4, 13, 19, 8, 4, 4, 6, 6, 4, 15, 14, 2]}, "mean_frequency_cm-1": 153, "mean_frequency_by_element_cm-1": {"Ba": 78, "Fe": 184, "As": 160}, "debye_temperature_of_the_mean_frequency_K": 294, "widest_gap_cm-1": 0, "zero_point_energy_meV_per_atom": 28.5, "vibrational_free_energy_meV_per_atom": {"50 K": 28, "100 K": 23, "200 K": 2, "298 K": -31, "600 K": -174, "1000 K": -423}, "vibrational_entropy_J_per_K_mol_atoms": {"50 K": 4.6, "100 K": 13.4, "200 K": 27.1, "298 K": 36.3, "600 K": 53.3, "1000 K": 65.9}, "isochoric_heat_capacity_J_per_K_mol_atoms": {"50 K": 8.7, "100 K": 16.7, "200 K": 22.2, "298 K": 23.6, "600 K": 24.6, "1000 K": 24.8}, "isochoric_specific_heat_at_298_K_J_per_g_K": 0.296, "mean_on_site_force_constant_N_per_m": {"Ba": 52, "Fe": 126, "As": 132}, "rms_displacement_along_one_axis_at_298_K_Å": {"Ba": 0.105, "Fe": 0.091, "As": 0.089}, "rms_displacement_along_one_axis_at_0_K_Å": {"Ba": 0.041, "Fe": 0.045, "As": 0.042}, "rms_displacement_by_axis_at_298_K_Å": {"Ba": {"c": 0.114, "perpendicular to c": 0.1}, "Fe": {"c": 0.095, "perpendicular to c": 0.089}, "As": {"c": 0.091, "perpendicular to c": 0.088}}}, "measured": ["The measured highest Raman-active phonon that isn't an LO mode is 268 cm⁻¹, at 140 K, by Raman scattering, on a single crystal (Baum et al., arXiv:1806.04989, 2018).", "A measured frequency includes anharmonicity, which a harmonic one leaves out, and a mode that the measurement doesn't see can lie higher.", "Measured: Debye temperature 297 K (in the antiferromagnetic phase, from the low-temperature heat capacity, on a single crystal).", "Measured: highest zone-centre phonon 260 cm⁻¹ (ThCr2Si2-type, single crystal, Raman scattering)."], "ground_state": {"method": "r²SCAN", "program": "dft", "energy_above_hull_meV_per_atom": 0, "magnetic_order": "antiferromagnetic"}, "notes_on_the_results": {"notes": ["The zone's boundary is listed only where a wave doubles the cell. The softest mode there has 56% of its kinetic energy on As and 44% on Fe, and moves the atoms mostly perpendicular to c.", "The spectrum has no gap wider than 6 cm⁻¹.", "It's calculated as a metal, without LO–TO splitting, so if the real crystal has a gap, the top of each band of modes may be too low.", "The forces are those of its calculated antiferromagnetic order at 0 K.", "The remaining notes are on the crystal's structure and ground state.", "Its volume ends 5% larger than in the measured structure from which it began, which is beyond the usual error.", "In its magnetic order, a distortion strains the crystal by up to 2.2%, which is averaged out in the structure that is given."]}, "run_times": {"this_property": ["r²SCAN single point, 36 runs (spin-polarised): from 23 s (10 atoms, 512 k-points) to 4.5 min (20 atoms, 256 k-points) on 16 vCPUs, summing to 69 min.", "phonopy, phonon spectrum and thermal properties from given force constants (5 atoms): 1 s on 4 vCPUs (Intel Xeon).", "phonopy, phonon density of states from given force constants (5 atoms): 1 s on 4 vCPUs (Intel Xeon).", "phonopy, phonon dispersion from given force constants (5 atoms): 1 s on 4 vCPUs (Intel Xeon).", "Together these used 18 vCPU-hours."]}}